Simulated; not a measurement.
{"formula": "RhSb3", "space_group": "Im-3", "property": "relaxed structure and ground state", "method": {"name": "PBEsol", "program": "VASP 6.6.1", "in_general": "The crystal is relaxed with density functional theory in VASP, a plane-wave PAW code, using PBEsol, a GGA functional, with spin. DFT starts from a learned potential's guess (PET-MAD or PET-OMat) where that lies near the starting structure, and from the starting structure too where the guess goes far. A few collinear magnetic orders are tried wherever a moment survives, and the relaxation keeps the starting symmetry unless such an order lowers it. All this is at 0 K, for perfectly ordered crystals, without zero-point energy, spin–orbit coupling, a Hubbard U or long-range dispersion forces. VASP gives the energies, forces and stresses, and our own optimiser moves the atoms and the cell, with the stress corrected for the finite cutoff."}, "values": {"volume_Å3_per_atom": 24.73, "density_g_per_cm3": 7.86, "formation_energy_eV_per_atom": -0.403, "band_gap_eV": 0.0, "magnetic_order": "none"}, "structure": {"cell": {"a": 9.25}, "sites": [["Rh", "8c", 0.25, 0.25, 0.25], ["Sb", "24g", 0, 0.155, 0.3397]], "relaxed_in": "PBEsol", "starting_structure": "a measured one from the Crystallography Open Database", "before_relaxation": {"space_group": "Im-3", "cell": {"a": 9.232}, "sites": [["Rh", "8c", 0.25, 0.25, 0.25], ["Sb", "24g", 0, 0.1517, 0.342]]}}, "measured": ["Measured at an unlisted temperature: a = 9.232 Å (Acta Chemica Scandinavica A 28, 99, 1974; COD 9015265). The relaxed volume is 0.6% larger. In the measured cell, the relaxed fractional coordinates put every atom within 0.04 Å of its measured place."], "notes_on_the_results": {"notes": ["Relaxed RhSb₃: space group Im-3, 16 atoms in the primitive cell, 24.73 Å³ per atom, 7.86 g/cm³", "Neighbours: Rh has 6 Sb at 2.61 Å [octahedron, angles 85 to 95°]. Sb has 2 Rh at 2.61 Å and 2 Sb at 2.87 and 2.97 Å.", "Formation energy: −0.403 eV per atom, from fcc Rh (space group Fm-3m) and rhombohedral Sb (space group R-3m).", "Magnetism: no moments survive from a start with parallel spins.", "Band gap (PBEsol): none, or under 0.05 eV, as the valence and conduction bands touch or nearly do. The density of states at the Fermi level, averaged over about 0.1 eV, is under 0.02 per eV per atom."]}, "run_times": {"this_calculation": ["VASP, PBEsol single point, 2 runs (16 atoms): 2.0 min (3×3×3 k-mesh, spin-polarised, light settings) and 2.6 min (5×5×5 k-mesh) on 32 vCPUs (AMD EPYC).", "The learned potential PET-OMat, finite-difference Hessian to precondition DFT's relaxation (16 atoms): 13 s on 4 vCPUs (AMD EPYC).", "VASP, PBEsol relaxation (16 atoms, 4×4×4 k-mesh, 3 steps): 4.1 min on 32 vCPUs (AMD EPYC).", "VASP, PBEsol single point with band energies (16 atoms, 5×5×5 k-mesh, bands at 85 k-points): 11 min on 32 vCPUs (AMD EPYC).", "Together these used 10 vCPU-hours."]}}